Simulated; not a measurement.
{"formula": "Sr2CrUO6", "space_group": "P2_1/c", "property": "band gap", "method": {"name": "HSE06, without phonons or spin–orbit coupling", "program": "dft", "known_error": "We have no test on such magnets, and in our tests on four magnetic dioxides of actinides HSE06 missed the measured gap by 0.3 eV on average."}, "notes": ["Excitations within a partly filled d shell can absorb light far below this gap.", "Spin–orbit coupling, which is left out, splits a partly filled f shell, and may change this gap markedly.", "Coordinates of k are in the reciprocal axes of the conventional cell.", "The remaining notes are on the crystal's structure and ground state.", "The ground state's moments on uranium are the spins alone, without the orbital moments that spin–orbit coupling brings. The real moments on uranium, and their order, may be quite different, or they may vanish.", "r²SCAN+U can choose the wrong magnetic order, or give one to a crystal that really has none."], "caution": "The crystal's structure or ground state is in some doubt; see the notes after the results.", "structure": {"cell": {"a": 5.769, "b": 5.766, "c": 9.954, "beta": 125.16}, "sites": [["Sr", "4e", 0.2427, 0.0251, 0.7485], ["Cr", "2a", 0, 0, 0], ["U", "2d", 0.5, 0, 0.5], ["O", "4e", 0.1767, 0.228, 0.4655], ["O", "4e", 0.235, 0.7125, 0.4645], ["O", "4e", 0.3079, 0.012, 0.2414]], "relaxed_in": "r²SCAN+U (U = 1 eV on Cr and 1 eV on uranium)", "starting_structure": "a calculated one from the Alexandria database"}, "values": {"band_gap_eV": 3.83, "gap_type": "indirect, but nearly direct", "valence_top_at": "zone-boundary point k = (0.5, 0.5, 0)", "conduction_bottom_at": "zone-boundary point k = (0.5, 0, 0)", "least_direct_gap_eV": 3.85, "least_direct_gap_at": "zone-boundary point k = (0.5, 0, 0)", "band_gap_with_spin_orbit_eV": null, "sizes_of_the_largest_moments_within_atomic_spheres_μB": {"Cr": 2.47, "U": 0.86}}, "ground_state": {"method": "r²SCAN+U", "program": "dft", "energy_above_hull_meV_per_atom": 0, "band_gap_eV": 2.53, "band_gap_with_spin_orbit_eV": 2.3, "magnetic_order": "antiferromagnetic", "kind_of_order_is_decided_in_this_method": false}, "notes_on_the_results": {"notes": ["HSE06 with spin–orbit coupling isn't set up here for magnets. The change that the coupling makes in r²SCAN+U would leave a gap of 3.60 eV, but what it does to this partly filled shell there needn't hold in HSE06.", "The remaining notes are on the crystal's structure and ground state.", "Learned potentials relaxed some other structures of this formula and put them higher, and DFT didn't calculate them, so one may still be lower.", "The magnetic order is undecided, since the lowest states are too close to rank with confidence.", "The gap depends on the order: in r²SCAN+U and on the same k-points, another state, with a net moment of 1.0 μB per formula unit, has a gap that is 0.10 eV narrower."]}, "run_times": {"this_property": ["HSE06 single point with band energies, 2 runs (20 atoms, 36 k-points, spin-polarised): 8.5 min (bands at 8 k-points) and 8.8 min (bands at 9 k-points) on 16 vCPUs (Intel Xeon).", "PBEsol+U single point, 2 runs (20 atoms, 8 k-points, spin-polarised): 19 to 24 s each on 4 vCPUs (Intel Xeon).", "PBEsol+U search for the lowest filling of the orbitals (20 atoms, 8 k-points, spin-polarised, light settings): 95 s on 4 vCPUs (Intel Xeon).", "Together these used 4.8 vCPU-hours."]}}